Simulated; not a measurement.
{"series": "the vacancy at site 223 in a stack of orthorhombic Hf₀.₅Zr₀.₅O₂(100) on amorphous Al₂O₃, and in stacks of the same bonding, by the share of Zr among Hf and Zr", "what_changes": "the share of Zr among Hf and Zr", "about": "These values are gathered from the members' own records, and the series may have further members that aren't given here. A pair of members is compared in the methods that have both. The methods disagree on it if two put it in opposite orders, each by more than any stated margin, and it's otherwise too close to tell if one is within that margin. Signs are counted likewise. A percentage is null where the mean size is within the margin. Agreement between methods doesn't show that they're right.", "quantities": [{"quantity": "the level +2/+1, in eV over the valence edge that each member names", "methods_and_checks": ["Plane-wave PAW DFT, with waves that fade out about a cutoff of 510 eV and end at 561, the one k-point (¼, ¼, ¼) and 0.01 eV of Gaussian smearing. The meta-GGA r²SCAN and the screened hybrid HSE06 each relaxed all the atoms, at a fixed lattice. Each cell is a periodic stack of 200 to 350 atoms or so, and a charge's images are corrected for in a model of layered dielectrics. Each charge has the lowest form that a search found near that site with the charge kept at the defect. Where a level lies outside the stack's gap, one of its charges is only metastable, and may lie several eV over a form that gives its carrier to the bands. A layer's band edges are calculated apart, in the same functional on a k-mesh, and lined up by the potential at its inner atoms. They are the bulk material's, and lack a thin layer's confinement, though a monolayer's are those of the lone sheet. A crystal's have r²SCAN's shift from spin–orbit coupling, which nothing else has, and a glass's lie in the tails of its bands. Against 10 measured levels of dangling bonds at Si and SiC under SiO₂, HSE06 was 0.58 eV off on average (28% of the gap). That failed our check, as it did no better between like cases than predicting no change. On Si its +1/0 levels were on average 0.31 eV too low (28%), and its 0/−1 levels 0.13 eV too high (12%). On SiC those of a C adatom over a second-layer C, which may not be the measured centre, were 2.01 eV too high (62%). Against 46 measured levels of main-group defects in bulk crystals, placed in the middle of such stacks' channels, HSE06 gave a value for 43, and was 0.13 eV off on average (7% of the gap). That missed our marks, but beat predicting no change between like cases. Against 24 measured levels of transition metals placed likewise, HSE06 was 0.18 eV off on average (13% of the gap). That passed our check. Against 9 measured levels in insulators, which are less surely assigned, HSE06 gave a value for 7, and was 0.54 eV off on average (8% of the insulator's calculated gap), mostly too low. That missed our marks, but beat predicting no change between like cases. Against 36 measured valence offsets at insulators, HSE06 was 0.73 eV off on average (36% of their size), mostly too low. That missed our marks, but beat predicting no change between like cases. HSE06's isotropic hyperfine couplings were a median of 22% from 9 measured ones. That missed our marks, but beat predicting no change between like cases. No vacancy was annealed. An ionic glass can close up around an ionised one, so charge +2 may reach lower forms, which would raise its levels. In two bulk cells of amorphous IGZO, anneals gained 0.5 to 0.9 eV, though much of that may have been the glass's own ageing."], "members": [{"member": "0%: a vacancy of O, 1.3 Å into the amorphous Al₂O₃ from interface 1, orthorhombic HfO₂(100) under amorphous Al₂O₃ (at O223, which was bonded to three Al), from the valence edge of orthorhombic HfO₂", "note": "In HSE06 these two charges are never the lowest together. In HSE06 these atoms have left their sites in the clean stack, by up to 2.2 Å: in charge +2, Al196. The energies and levels of such a charge include that rearrangement. In HSE06's charge +2 the atoms that have moved or rebonded reach nearly or right across the cell, so that form may need its own periodic images. ", "HSE06": 4.54, "HISS": 5.24, "TASK": 4.06, "r²SCAN": 3.62}, {"member": "50%: a vacancy of O, 1.3 Å into the amorphous Al₂O₃ from interface 1, orthorhombic Hf₀.₅Zr₀.₅O₂(100) under amorphous Al₂O₃ (at O223, which was bonded to three Al), from the valence edge of orthorhombic Hf₀.₅Zr₀.₅O₂", "note": "In HSE06 these two charges are never the lowest together. In HSE06 these atoms have left their sites in the clean stack, by up to 1.9 Å: in charge +2, Al172. The energies and levels of such a charge include that rearrangement. In charge +2 the atoms ended in different forms in HSE06 and r²SCAN, so part of their difference is one of structure. A cell of twice the area moves HSE06's energy of charge +2 by -0.24 eV, so the values aren't converged to better than that. In a cell of twice the area, charge +2 relaxed to other bonds, which is part of its change there.", "HSE06": 4.41, "HISS": 5.19, "TASK": 3.11, "r²SCAN": 3.35}], "agreement": {"margin": 0.05, "HISS against HSE06": {"on_each_member's_sign": {"agree": 2, "disagree": 0}, "on_each_pair's_order": {"agree": 0, "disagree": 0, "too_close_to_tell": 1}, "mean_difference": 0.74, "mean_absolute_difference_as_percent_of_the_mean_size": 16.5, "mean_absolute_difference_in_changes_between_members_as_percent_of_their_mean_size": 61.5}, "TASK against HSE06": {"on_each_member's_sign": {"agree": 2, "disagree": 0}, "on_each_pair's_order": {"agree": 1, "disagree": 0}, "mean_difference": -0.89, "mean_absolute_difference_as_percent_of_the_mean_size": 19.9, "mean_absolute_difference_in_changes_between_members_as_percent_of_their_mean_size": 630.8}, "r²SCAN against HSE06": {"on_each_member's_sign": {"agree": 2, "disagree": 0}, "on_each_pair's_order": {"agree": 1, "disagree": 0}, "mean_difference": -0.99, "mean_absolute_difference_as_percent_of_the_mean_size": 22.1, "mean_absolute_difference_in_changes_between_members_as_percent_of_their_mean_size": 107.7}}}, {"quantity": "the level +2/0, in eV over the valence edge that each member names", "methods_and_checks": ["Plane-wave PAW DFT, with waves that fade out about a cutoff of 510 eV and end at 561, the one k-point (¼, ¼, ¼) and 0.01 eV of Gaussian smearing. The meta-GGA r²SCAN and the screened hybrid HSE06 each relaxed all the atoms, at a fixed lattice. Each cell is a periodic stack of 200 to 350 atoms or so, and a charge's images are corrected for in a model of layered dielectrics. Each charge has the lowest form that a search found near that site with the charge kept at the defect. Where a level lies outside the stack's gap, one of its charges is only metastable, and may lie several eV over a form that gives its carrier to the bands. A layer's band edges are calculated apart, in the same functional on a k-mesh, and lined up by the potential at its inner atoms. They are the bulk material's, and lack a thin layer's confinement, though a monolayer's are those of the lone sheet. A crystal's have r²SCAN's shift from spin–orbit coupling, which nothing else has, and a glass's lie in the tails of its bands. Against 10 measured levels of dangling bonds at Si and SiC under SiO₂, HSE06 was 0.58 eV off on average (28% of the gap). That failed our check, as it did no better between like cases than predicting no change. On Si its +1/0 levels were on average 0.31 eV too low (28%), and its 0/−1 levels 0.13 eV too high (12%). On SiC those of a C adatom over a second-layer C, which may not be the measured centre, were 2.01 eV too high (62%). Against 46 measured levels of main-group defects in bulk crystals, placed in the middle of such stacks' channels, HSE06 gave a value for 43, and was 0.13 eV off on average (7% of the gap). That missed our marks, but beat predicting no change between like cases. Against 24 measured levels of transition metals placed likewise, HSE06 was 0.18 eV off on average (13% of the gap). That passed our check. Against 9 measured levels in insulators, which are less surely assigned, HSE06 gave a value for 7, and was 0.54 eV off on average (8% of the insulator's calculated gap), mostly too low. That missed our marks, but beat predicting no change between like cases. Against 36 measured valence offsets at insulators, HSE06 was 0.73 eV off on average (36% of their size), mostly too low. That missed our marks, but beat predicting no change between like cases. HSE06's isotropic hyperfine couplings were a median of 22% from 9 measured ones. That missed our marks, but beat predicting no change between like cases. No vacancy was annealed. An ionic glass can close up around an ionised one, so charge +2 may reach lower forms, which would raise its levels. In two bulk cells of amorphous IGZO, anneals gained 0.5 to 0.9 eV, though much of that may have been the glass's own ageing."], "members": [{"member": "0%: a vacancy of O, 1.3 Å into the amorphous Al₂O₃ from interface 1, orthorhombic HfO₂(100) under amorphous Al₂O₃ (at O223, which was bonded to three Al), from the valence edge of orthorhombic HfO₂", "note": "In HSE06 these atoms have left their sites in the clean stack, by up to 2.2 Å: in charge +2, Al196. The energies and levels of such a charge include that rearrangement. In HSE06's charge +2 the atoms that have moved or rebonded reach nearly or right across the cell, so that form may need its own periodic images. ", "HSE06": 3.93, "HISS": 4.62, "TASK": 3.55, "r²SCAN": 3.12}, {"member": "50%: a vacancy of O, 1.3 Å into the amorphous Al₂O₃ from interface 1, orthorhombic Hf₀.₅Zr₀.₅O₂(100) under amorphous Al₂O₃ (at O223, which was bonded to three Al), from the valence edge of orthorhombic Hf₀.₅Zr₀.₅O₂", "note": "In HSE06 these atoms have left their sites in the clean stack, by up to 1.9 Å: in charge +2, Al172. The energies and levels of such a charge include that rearrangement. In charge +2 the atoms ended in different forms in HSE06 and r²SCAN, so part of their difference is one of structure. A cell of twice the area moves HSE06's energy of charge +2 by -0.24 eV, so the values aren't converged to better than that. In a cell of twice the area, charge +2 relaxed to other bonds, which is part of its change there.", "HSE06": 3.87, "HISS": 4.6, "TASK": 3.08, "r²SCAN": 3.0}], "agreement": {"margin": 0.05, "HISS against HSE06": {"on_each_member's_sign": {"agree": 2, "disagree": 0}, "on_each_pair's_order": {"agree": 0, "disagree": 0, "too_close_to_tell": 1}, "mean_difference": 0.71, "mean_absolute_difference_as_percent_of_the_mean_size": 18.2, "mean_absolute_difference_in_changes_between_members_as_percent_of_their_mean_size": 66.7}, "TASK against HSE06": {"on_each_member's_sign": {"agree": 2, "disagree": 0}, "on_each_pair's_order": {"agree": 1, "disagree": 0}, "mean_difference": -0.585, "mean_absolute_difference_as_percent_of_the_mean_size": 15.0, "mean_absolute_difference_in_changes_between_members_as_percent_of_their_mean_size": 683.3}, "r²SCAN against HSE06": {"on_each_member's_sign": {"agree": 2, "disagree": 0}, "on_each_pair's_order": {"agree": 1, "disagree": 0}, "mean_difference": -0.84, "mean_absolute_difference_as_percent_of_the_mean_size": 21.5, "mean_absolute_difference_in_changes_between_members_as_percent_of_their_mean_size": 100.0}}}, {"quantity": "the level +1/0, in eV over the valence edge that each member names", "methods_and_checks": ["Plane-wave PAW DFT, with waves that fade out about a cutoff of 510 eV and end at 561, the one k-point (¼, ¼, ¼) and 0.01 eV of Gaussian smearing. The meta-GGA r²SCAN and the screened hybrid HSE06 each relaxed all the atoms, at a fixed lattice. Each cell is a periodic stack of 200 to 350 atoms or so, and a charge's images are corrected for in a model of layered dielectrics. Each charge has the lowest form that a search found near that site with the charge kept at the defect. Where a level lies outside the stack's gap, one of its charges is only metastable, and may lie several eV over a form that gives its carrier to the bands. A layer's band edges are calculated apart, in the same functional on a k-mesh, and lined up by the potential at its inner atoms. They are the bulk material's, and lack a thin layer's confinement, though a monolayer's are those of the lone sheet. A crystal's have r²SCAN's shift from spin–orbit coupling, which nothing else has, and a glass's lie in the tails of its bands. Against 10 measured levels of dangling bonds at Si and SiC under SiO₂, HSE06 was 0.58 eV off on average (28% of the gap). That failed our check, as it did no better between like cases than predicting no change. On Si its +1/0 levels were on average 0.31 eV too low (28%), and its 0/−1 levels 0.13 eV too high (12%). On SiC those of a C adatom over a second-layer C, which may not be the measured centre, were 2.01 eV too high (62%). Against 46 measured levels of main-group defects in bulk crystals, placed in the middle of such stacks' channels, HSE06 gave a value for 43, and was 0.13 eV off on average (7% of the gap). That missed our marks, but beat predicting no change between like cases. Against 24 measured levels of transition metals placed likewise, HSE06 was 0.18 eV off on average (13% of the gap). That passed our check. Against 9 measured levels in insulators, which are less surely assigned, HSE06 gave a value for 7, and was 0.54 eV off on average (8% of the insulator's calculated gap), mostly too low. That missed our marks, but beat predicting no change between like cases. Against 36 measured valence offsets at insulators, HSE06 was 0.73 eV off on average (36% of their size), mostly too low. That missed our marks, but beat predicting no change between like cases. HSE06's isotropic hyperfine couplings were a median of 22% from 9 measured ones. That missed our marks, but beat predicting no change between like cases. No vacancy was annealed. An ionic glass can close up around an ionised one, so charge +2 may reach lower forms, which would raise its levels. In two bulk cells of amorphous IGZO, anneals gained 0.5 to 0.9 eV, though much of that may have been the glass's own ageing."], "members": [{"member": "0%: a vacancy of O, 1.3 Å into the amorphous Al₂O₃ from interface 1, orthorhombic HfO₂(100) under amorphous Al₂O₃ (at O223, which was bonded to three Al), from the valence edge of orthorhombic HfO₂", "note": "In HSE06 these two charges are never the lowest together. In HSE06 these atoms have left their sites in the clean stack, by up to 2.2 Å: in charge +2, Al196. The energies and levels of such a charge include that rearrangement. In HSE06's charge +2 the atoms that have moved or rebonded reach nearly or right across the cell, so that form may need its own periodic images. ", "HSE06": 3.32, "HISS": 4.01, "TASK": 3.03, "r²SCAN": 2.62}, {"member": "50%: a vacancy of O, 1.3 Å into the amorphous Al₂O₃ from interface 1, orthorhombic Hf₀.₅Zr₀.₅O₂(100) under amorphous Al₂O₃ (at O223, which was bonded to three Al), from the valence edge of orthorhombic Hf₀.₅Zr₀.₅O₂", "note": "In HSE06 these two charges are never the lowest together. In HSE06 these atoms have left their sites in the clean stack, by up to 1.9 Å: in charge +2, Al172. The energies and levels of such a charge include that rearrangement. In charge +2 the atoms ended in different forms in HSE06 and r²SCAN, so part of their difference is one of structure. A cell of twice the area moves HSE06's energy of charge +2 by -0.24 eV, so the values aren't converged to better than that. In a cell of twice the area, charge +2 relaxed to other bonds, which is part of its change there.", "HSE06": 3.33, "HISS": 4.02, "TASK": 3.05, "r²SCAN": 2.65}], "agreement": {"margin": 0.05, "HISS against HSE06": {"on_each_member's_sign": {"agree": 2, "disagree": 0}, "on_each_pair's_order": {"agree": 0, "disagree": 0, "too_close_to_tell": 1}, "mean_difference": 0.69, "mean_absolute_difference_as_percent_of_the_mean_size": 20.8, "mean_absolute_difference_in_changes_between_members_as_percent_of_their_mean_size": null}, "TASK against HSE06": {"on_each_member's_sign": {"agree": 2, "disagree": 0}, "on_each_pair's_order": {"agree": 0, "disagree": 0, "too_close_to_tell": 1}, "mean_difference": -0.285, "mean_absolute_difference_as_percent_of_the_mean_size": 8.6, "mean_absolute_difference_in_changes_between_members_as_percent_of_their_mean_size": null}, "r²SCAN against HSE06": {"on_each_member's_sign": {"agree": 2, "disagree": 0}, "on_each_pair's_order": {"agree": 0, "disagree": 0, "too_close_to_tell": 1}, "mean_difference": -0.69, "mean_absolute_difference_as_percent_of_the_mean_size": 20.8, "mean_absolute_difference_in_changes_between_members_as_percent_of_their_mean_size": null}}}, {"quantity": "the formation energy of charge +2, in eV, with atoms exchanged with their elements and the Fermi level at the valence edge that each member names", "methods_and_checks": ["Plane-wave PAW DFT, with waves that fade out about a cutoff of 510 eV and end at 561, the one k-point (¼, ¼, ¼) and 0.01 eV of Gaussian smearing. The meta-GGA r²SCAN and the screened hybrid HSE06 each relaxed all the atoms, at a fixed lattice. Each cell is a periodic stack of 200 to 350 atoms or so, and a charge's images are corrected for in a model of layered dielectrics. Each charge has the lowest form that a search found near that site with the charge kept at the defect. Where a level lies outside the stack's gap, one of its charges is only metastable, and may lie several eV over a form that gives its carrier to the bands. A layer's band edges are calculated apart, in the same functional on a k-mesh, and lined up by the potential at its inner atoms. They are the bulk material's, and lack a thin layer's confinement, though a monolayer's are those of the lone sheet. A crystal's have r²SCAN's shift from spin–orbit coupling, which nothing else has, and a glass's lie in the tails of its bands. Against 10 measured levels of dangling bonds at Si and SiC under SiO₂, HSE06 was 0.58 eV off on average (28% of the gap). That failed our check, as it did no better between like cases than predicting no change. On Si its +1/0 levels were on average 0.31 eV too low (28%), and its 0/−1 levels 0.13 eV too high (12%). On SiC those of a C adatom over a second-layer C, which may not be the measured centre, were 2.01 eV too high (62%). Against 46 measured levels of main-group defects in bulk crystals, placed in the middle of such stacks' channels, HSE06 gave a value for 43, and was 0.13 eV off on average (7% of the gap). That missed our marks, but beat predicting no change between like cases. Against 24 measured levels of transition metals placed likewise, HSE06 was 0.18 eV off on average (13% of the gap). That passed our check. Against 9 measured levels in insulators, which are less surely assigned, HSE06 gave a value for 7, and was 0.54 eV off on average (8% of the insulator's calculated gap), mostly too low. That missed our marks, but beat predicting no change between like cases. Against 36 measured valence offsets at insulators, HSE06 was 0.73 eV off on average (36% of their size), mostly too low. That missed our marks, but beat predicting no change between like cases. HSE06's isotropic hyperfine couplings were a median of 22% from 9 measured ones. That missed our marks, but beat predicting no change between like cases. No vacancy was annealed. An ionic glass can close up around an ionised one, so charge +2 may reach lower forms, which would raise its levels. In two bulk cells of amorphous IGZO, anneals gained 0.5 to 0.9 eV, though much of that may have been the glass's own ageing."], "members": [{"member": "0%: a vacancy of O, 1.3 Å into the amorphous Al₂O₃ from interface 1, orthorhombic HfO₂(100) under amorphous Al₂O₃ (at O223, which was bonded to three Al), from the valence edge of orthorhombic HfO₂", "note": "In HSE06 these atoms have left their sites in the clean stack, by up to 2.2 Å: in charge +2, Al196. The energies and levels of such a charge include that rearrangement. In HSE06's charge +2 the atoms that have moved or rebonded reach nearly or right across the cell, so that form may need its own periodic images. ", "HSE06": -1.41, "HISS": -2.32, "r²SCAN": 0.54}, {"member": "50%: a vacancy of O, 1.3 Å into the amorphous Al₂O₃ from interface 1, orthorhombic Hf₀.₅Zr₀.₅O₂(100) under amorphous Al₂O₃ (at O223, which was bonded to three Al), from the valence edge of orthorhombic Hf₀.₅Zr₀.₅O₂", "note": "In HSE06 these atoms have left their sites in the clean stack, by up to 1.9 Å: in charge +2, Al172. The energies and levels of such a charge include that rearrangement. In charge +2 the atoms ended in different forms in HSE06 and r²SCAN, so part of their difference is one of structure. A cell of twice the area moves HSE06's energy of charge +2 by -0.24 eV, so the values aren't converged to better than that. In a cell of twice the area, charge +2 relaxed to other bonds, which is part of its change there.", "HSE06": -1.29, "HISS": -2.29, "r²SCAN": 0.75}], "agreement": {"margin": 0.05, "all methods": {"on_each_member's_sign": {"agree": 0, "disagree": 2}, "on_each_pair's_order": {"agree": 0, "disagree": 0, "too_close_to_tell": 1}}, "HISS against HSE06": {"on_each_member's_sign": {"agree": 2, "disagree": 0}, "on_each_pair's_order": {"agree": 0, "disagree": 0, "too_close_to_tell": 1}, "mean_difference": -0.955, "mean_absolute_difference_as_percent_of_the_mean_size": 70.7, "mean_absolute_difference_in_changes_between_members_as_percent_of_their_mean_size": 75.0}, "r²SCAN against HSE06": {"on_each_member's_sign": {"agree": 0, "disagree": 2}, "on_each_pair's_order": {"agree": 1, "disagree": 0}, "mean_difference": 2.0, "mean_absolute_difference_as_percent_of_the_mean_size": 147.8, "mean_absolute_difference_in_changes_between_members_as_percent_of_their_mean_size": 75.0}}}, {"quantity": "the formation energy of charge +1, in eV, with atoms exchanged with their elements and the Fermi level at the valence edge that each member names", "methods_and_checks": ["Plane-wave PAW DFT, with waves that fade out about a cutoff of 510 eV and end at 561, the one k-point (¼, ¼, ¼) and 0.01 eV of Gaussian smearing. The meta-GGA r²SCAN and the screened hybrid HSE06 each relaxed all the atoms, at a fixed lattice. Each cell is a periodic stack of 200 to 350 atoms or so, and a charge's images are corrected for in a model of layered dielectrics. Each charge has the lowest form that a search found near that site with the charge kept at the defect. Where a level lies outside the stack's gap, one of its charges is only metastable, and may lie several eV over a form that gives its carrier to the bands. A layer's band edges are calculated apart, in the same functional on a k-mesh, and lined up by the potential at its inner atoms. They are the bulk material's, and lack a thin layer's confinement, though a monolayer's are those of the lone sheet. A crystal's have r²SCAN's shift from spin–orbit coupling, which nothing else has, and a glass's lie in the tails of its bands. Against 10 measured levels of dangling bonds at Si and SiC under SiO₂, HSE06 was 0.58 eV off on average (28% of the gap). That failed our check, as it did no better between like cases than predicting no change. On Si its +1/0 levels were on average 0.31 eV too low (28%), and its 0/−1 levels 0.13 eV too high (12%). On SiC those of a C adatom over a second-layer C, which may not be the measured centre, were 2.01 eV too high (62%). Against 46 measured levels of main-group defects in bulk crystals, placed in the middle of such stacks' channels, HSE06 gave a value for 43, and was 0.13 eV off on average (7% of the gap). That missed our marks, but beat predicting no change between like cases. Against 24 measured levels of transition metals placed likewise, HSE06 was 0.18 eV off on average (13% of the gap). That passed our check. Against 9 measured levels in insulators, which are less surely assigned, HSE06 gave a value for 7, and was 0.54 eV off on average (8% of the insulator's calculated gap), mostly too low. That missed our marks, but beat predicting no change between like cases. Against 36 measured valence offsets at insulators, HSE06 was 0.73 eV off on average (36% of their size), mostly too low. That missed our marks, but beat predicting no change between like cases. HSE06's isotropic hyperfine couplings were a median of 22% from 9 measured ones. That missed our marks, but beat predicting no change between like cases. No vacancy was annealed. An ionic glass can close up around an ionised one, so charge +2 may reach lower forms, which would raise its levels. In two bulk cells of amorphous IGZO, anneals gained 0.5 to 0.9 eV, though much of that may have been the glass's own ageing."], "members": [{"member": "0%: a vacancy of O, 1.3 Å into the amorphous Al₂O₃ from interface 1, orthorhombic HfO₂(100) under amorphous Al₂O₃ (at O223, which was bonded to three Al), from the valence edge of orthorhombic HfO₂", "note": "In HSE06 these atoms have left their sites in the clean stack, by up to 2.2 Å: in charge +2, Al196. The energies and levels of such a charge include that rearrangement. In HSE06's charge +2 the atoms that have moved or rebonded reach nearly or right across the cell, so that form may need its own periodic images. ", "HSE06": 3.14, "HISS": 2.91, "r²SCAN": 4.16}, {"member": "50%: a vacancy of O, 1.3 Å into the amorphous Al₂O₃ from interface 1, orthorhombic Hf₀.₅Zr₀.₅O₂(100) under amorphous Al₂O₃ (at O223, which was bonded to three Al), from the valence edge of orthorhombic Hf₀.₅Zr₀.₅O₂", "note": "In HSE06 these atoms have left their sites in the clean stack, by up to 1.9 Å: in charge +2, Al172. The energies and levels of such a charge include that rearrangement. In charge +2 the atoms ended in different forms in HSE06 and r²SCAN, so part of their difference is one of structure. A cell of twice the area moves HSE06's energy of charge +2 by -0.24 eV, so the values aren't converged to better than that. In a cell of twice the area, charge +2 relaxed to other bonds, which is part of its change there.", "HSE06": 3.12, "HISS": 2.9, "r²SCAN": 4.11}], "agreement": {"margin": 0.05, "all methods": {"on_each_member's_sign": {"agree": 2, "disagree": 0}, "on_each_pair's_order": {"agree": 0, "disagree": 0, "too_close_to_tell": 1}}, "HISS against HSE06": {"on_each_member's_sign": {"agree": 2, "disagree": 0}, "on_each_pair's_order": {"agree": 0, "disagree": 0, "too_close_to_tell": 1}, "mean_difference": -0.225, "mean_absolute_difference_as_percent_of_the_mean_size": 7.2, "mean_absolute_difference_in_changes_between_members_as_percent_of_their_mean_size": null}, "r²SCAN against HSE06": {"on_each_member's_sign": {"agree": 2, "disagree": 0}, "on_each_pair's_order": {"agree": 0, "disagree": 0, "too_close_to_tell": 1}, "mean_difference": 1.01, "mean_absolute_difference_as_percent_of_the_mean_size": 32.1, "mean_absolute_difference_in_changes_between_members_as_percent_of_their_mean_size": null}}}, {"quantity": "the formation energy of charge 0, in eV, with atoms exchanged with their elements", "methods_and_checks": ["Plane-wave PAW DFT, with waves that fade out about a cutoff of 510 eV and end at 561, the one k-point (¼, ¼, ¼) and 0.01 eV of Gaussian smearing. The meta-GGA r²SCAN and the screened hybrid HSE06 each relaxed all the atoms, at a fixed lattice. Each cell is a periodic stack of 200 to 350 atoms or so, and a charge's images are corrected for in a model of layered dielectrics. Each charge has the lowest form that a search found near that site with the charge kept at the defect. Where a level lies outside the stack's gap, one of its charges is only metastable, and may lie several eV over a form that gives its carrier to the bands. A layer's band edges are calculated apart, in the same functional on a k-mesh, and lined up by the potential at its inner atoms. They are the bulk material's, and lack a thin layer's confinement, though a monolayer's are those of the lone sheet. A crystal's have r²SCAN's shift from spin–orbit coupling, which nothing else has, and a glass's lie in the tails of its bands. Against 10 measured levels of dangling bonds at Si and SiC under SiO₂, HSE06 was 0.58 eV off on average (28% of the gap). That failed our check, as it did no better between like cases than predicting no change. On Si its +1/0 levels were on average 0.31 eV too low (28%), and its 0/−1 levels 0.13 eV too high (12%). On SiC those of a C adatom over a second-layer C, which may not be the measured centre, were 2.01 eV too high (62%). Against 46 measured levels of main-group defects in bulk crystals, placed in the middle of such stacks' channels, HSE06 gave a value for 43, and was 0.13 eV off on average (7% of the gap). That missed our marks, but beat predicting no change between like cases. Against 24 measured levels of transition metals placed likewise, HSE06 was 0.18 eV off on average (13% of the gap). That passed our check. Against 9 measured levels in insulators, which are less surely assigned, HSE06 gave a value for 7, and was 0.54 eV off on average (8% of the insulator's calculated gap), mostly too low. That missed our marks, but beat predicting no change between like cases. Against 36 measured valence offsets at insulators, HSE06 was 0.73 eV off on average (36% of their size), mostly too low. That missed our marks, but beat predicting no change between like cases. HSE06's isotropic hyperfine couplings were a median of 22% from 9 measured ones. That missed our marks, but beat predicting no change between like cases. No vacancy was annealed. An ionic glass can close up around an ionised one, so charge +2 may reach lower forms, which would raise its levels. In two bulk cells of amorphous IGZO, anneals gained 0.5 to 0.9 eV, though much of that may have been the glass's own ageing."], "members": [{"member": "0%: a vacancy of O, 1.3 Å into the amorphous Al₂O₃ from interface 1, orthorhombic HfO₂(100) under amorphous Al₂O₃ (at O223, which was bonded to three Al), from the valence edge of orthorhombic HfO₂", "note": "In HSE06 these atoms have left their sites in the clean stack, by up to 2.2 Å: in charge +2, Al196. The energies and levels of such a charge include that rearrangement. In HSE06's charge +2 the atoms that have moved or rebonded reach nearly or right across the cell, so that form may need its own periodic images. ", "HSE06": 6.46, "HISS": 6.92, "r²SCAN": 6.77}, {"member": "50%: a vacancy of O, 1.3 Å into the amorphous Al₂O₃ from interface 1, orthorhombic Hf₀.₅Zr₀.₅O₂(100) under amorphous Al₂O₃ (at O223, which was bonded to three Al), from the valence edge of orthorhombic Hf₀.₅Zr₀.₅O₂", "note": "In HSE06 these atoms have left their sites in the clean stack, by up to 1.9 Å: in charge +2, Al172. The energies and levels of such a charge include that rearrangement. In charge +2 the atoms ended in different forms in HSE06 and r²SCAN, so part of their difference is one of structure. A cell of twice the area moves HSE06's energy of charge +2 by -0.24 eV, so the values aren't converged to better than that. In a cell of twice the area, charge +2 relaxed to other bonds, which is part of its change there.", "HSE06": 6.45, "HISS": 6.92, "r²SCAN": 6.76}], "agreement": {"margin": 0.05, "all methods": {"on_each_member's_sign": {"agree": 2, "disagree": 0}, "on_each_pair's_order": {"agree": 0, "disagree": 0, "too_close_to_tell": 1}}, "HISS against HSE06": {"on_each_member's_sign": {"agree": 2, "disagree": 0}, "on_each_pair's_order": {"agree": 0, "disagree": 0, "too_close_to_tell": 1}, "mean_difference": 0.465, "mean_absolute_difference_as_percent_of_the_mean_size": 7.2, "mean_absolute_difference_in_changes_between_members_as_percent_of_their_mean_size": null}, "r²SCAN against HSE06": {"on_each_member's_sign": {"agree": 2, "disagree": 0}, "on_each_pair's_order": {"agree": 0, "disagree": 0, "too_close_to_tell": 1}, "mean_difference": 0.31, "mean_absolute_difference_as_percent_of_the_mean_size": 4.8, "mean_absolute_difference_in_changes_between_members_as_percent_of_their_mean_size": null}}}]}